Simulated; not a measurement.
{"formula": "La2Cu2O2TeS", "space_group": "P4mm", "property": "point defect", "of": {"defect": "La vacancy", "site": ["La", "1a", 0, 0, 0]}, "method": {"name": "r²SCAN supercell at one k-point, searched from several starting structures in PBEsol, corrected for its size, and set against HSE06's band edges", "program": "VASP 6.6.1, with our DFT code for the band edges and the permittivity, and pydefect 0.10.1 for the correction"}, "notes": ["At a charge of −1 or above, the vacancy's holes can bond the anions around it in many ways. So further starting structures brought those anions together, or moved one towards the empty site. The most promising new structures, if any, were also relaxed in r²SCAN, and count where it finds them clearly lower. A still lower one isn't ruled out. Much of the conduction-band bottom lies on La, whose 4f levels r²SCAN misplaces, so the defect's levels are less sure than usual.", "The remaining notes are on the crystal's structure and ground state.", "r²SCAN puts Cu's and Ag's filled d levels too high, so such a compound's gap is typically 0.6 to 1.1 eV too narrow, and can close.", "With spin–orbit coupling a gap in r²SCAN is usually too narrow, so it needn't be nearer the real one than the gap without."], "caution": "Some of these results are doubtful; see the notes after them.", "structure": {"cell": {"a": 4.075, "c": 9.011}, "sites": [["La", "1a", 0, 0, 0], ["La", "1b", 0.5, 0.5, 0.2725], ["Cu", "2c", 0.5, 0, 0.6798], ["O", "2c", 0.5, 0, 0.1371], ["Te", "1a", 0, 0, 0.488], ["S", "1b", 0.5, 0.5, 0.8194]], "relaxed_in": "r²SCAN", "starting_structure": "a calculated one from the Open Quantum Materials Database"}, "values": {"host_band_gap_eV": 2.3, "stable_charges": [-2, -3], "further_charges_may_be_stable": true, "transition_levels": [{"charges": "-2/-3", "above_valence_band_eV": null, "below_conduction_band_eV": null}], "formation_energy_with_fermi_level_at_valence_band_top_eV": {"-2": null, "-3": 3.64}, "formation_energy_with_fermi_level_in_mid_gap_eV": 0.19, "growth_for_these_energies": {"favours_the_defect": "most", "chemical_potentials_from_elements_at_0_K_eV": {"La": -5.9}, "in_equilibrium_with": ["the phases into which the crystal would decompose, in its place", "elemental Cu", "solid La₂O₂S from the Materials Project", "solid La₂O₂(SO₄) from the Materials Project", "solid LaCuOS from the Materials Project"]}, "opposite_growth": {"chemical_potentials_from_elements_at_0_K_eV": {"La": -4.87}, "in_equilibrium_with": ["the phases into which the crystal would decompose, in its place", "elemental Cu", "solid Cu₇Te₄ from OQMD", "solid La₂O₂S from the Materials Project", "solid La₂O₂Te from the Materials Project", "solid La₃CuO₂S₃ from the Materials Project"], "adds_to_formation_energy_eV": 1.03}}, "ground_state": {"method": "r²SCAN", "program": "our DFT code", "energy_above_hull_meV_per_atom": 25, "magnetic_order": "none"}, "notes_on_the_results": {"notes": ["Charges from +1 to −3 were calculated, in a supercell of 64 atoms whose images lie 11.5 Å apart. There, at one mean-value k-point, away from Γ, VASP relaxed 20 defect structures with PBEsol, and then, with r²SCAN, the best at each charge that the defect held. A relaxation stops, often at its first step in the second functional, once it is predicted to gain under 4 meV more in the first or 8 meV in the second, and that gain is counted. One that runs out of steps may have up to 50 meV left. The size correction (after Kumagai and Oba) uses a static permittivity of 17 to 23 by axis. Of two sites it is on the one that is lowest at a charge of −3, by 0.02 eV in PBEsol. Its other charges were started only there, and on another site its levels may differ.", "Aligned by the mean electrostatic potential, HSE06's valence-band top lies 0.49 eV below r²SCAN's, and its conduction-band bottom 0.20 eV above r²SCAN's, whose gap is 1.62 eV with the supercell's settings. These values leave out spin–orbit coupling, which narrows the ground state's gap by 0.13 eV. Unless it is said below, a deep level stays put while those edges move, so its depth changes by that edge's shift.", "The level (−2/−3) isn't settled: at a charge of −2, no state was found that holds its hole, but with a calculated band mass of 0.91 free-electron masses that would be bound too tightly for a hydrogen-like model. It isn't known whether the defect can turn positive.", "At a charge of −3, its 4 nearest O (at first 2.38 Å away) move about 0.25 Å outwards.", "These energies put the crystal 25 meV per atom above its competing phases of other formulas, which is within the functional's error, so it is taken as level with them, which narrows the chemical potentials' range or fixes them.", "These further numbers aren't settled. With a calculated band mass of 0.91 free-electron masses, a hydrogen-like model would bind the hole at a charge of −2 by roughly 0.26 eV, though it doesn't hold for so tight an orbit.", "Whether a charge more positive than −2 is stable isn't known, since that turns on an energy that this method can't give.", "These numbers aren't settled, and are only for information. With the Fermi level at the valence-band top, the formation energy came out at 9.55 eV at a charge of +1, 3.25 eV or less at 0, 3.28 eV or less at −1 and 3.39 eV or less at −2. A bound isn't a run's energy, but that of the next charge with a weakly bound carrier added.", "O₂ is taken as no richer than at 1000 K and 1 bar, and all else is at 0 K. With the Fermi level less than 1.09 eV below the conduction-band bottom its energy is below zero, so it would form until it had pushed the Fermi level back.", "The size correction reaches 1.9 eV, so the energy at a charge of −3 is less sure."], "on_the_method": {"known_error": "This sort of defect wasn't checked systematically, but donors' levels deeper than 0.1 eV were 0.4 eV from measured ones on average, and anion vacancies' 0.6 eV; formation energies were 0.5 eV off for Schottky and Frenkel pairs, nearly all in halides, and a like calculation of neutral oxygen vacancies was 0.8 eV off."}}, "run_times": {"this_property": ["Our DFT code, r²SCAN single point (8 atoms, 64 k-points): 10 s on 4 vCPUs (AMD EPYC).", "Our DFT code, HSE06 single point with band energies (8 atoms, 64 k-points, bands at 1 k-point): 45 s on 16 vCPUs (AMD EPYC).", "Our DFT code, r²SCAN single point with band energies (8 atoms, 128 k-points, bands at 4 k-points): 12 s on 4 vCPUs (AMD EPYC).", "Our DFT code, r²SCAN DFPT Γ-point phonons, permittivity and Born charges with their ground state (8 atoms, 100 k-points, 324-point k-mesh for the density and further k-points of its own for the field's response): 37 s on 16 vCPUs (AMD EPYC).", "pydefect, finite-size charge corrections, 20 runs: 2 to 3 s each on 4 vCPUs, summing to 48 s.", "Its runs, timed or not, include those on the perfect crystal, and any on an element, but not those behind its hull of competing phases."]}}